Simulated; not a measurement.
{"formula": "Yb2Ru2O7", "space_group": "Fd-3m", "property": "magnetic moments under pressure", "method": {"name": "r²SCAN, from cells of slightly less and more volume with the shape and atoms relaxed, at 0 K", "program": "dft", "known_error": "In our tests of r²SCAN on three strongly magnetic metals, the net moment's fall with pressure was within 12% of the measured one in two of them, but three times too small in YFe₂, and in 29 crystals whose d ln m/d ln V was 1 or more, another meta-GGA found no magnetic order in half, and typically differed by a factor of two in the rest."}, "notes": ["The values leave out spin–orbit coupling.", "The remaining notes are on the crystal's structure and ground state.", "r²SCAN binds trivalent Yb too weakly, by about 0.6 eV for each Yb atom beyond its usual error, and divalent YbCl₂ by 0.4, in our tests against measurement. It also puts Yb's filled 4f levels too high, which narrows the gap of a compound of divalent Yb or closes it.", "The magnetic orders were compared without spin–orbit coupling, which is strong on Ru, and can change which is lowest.", "r²SCAN can give a metal moments that are too large, or that the real one lacks, and can choose the wrong order."], "caution": "Some of these results are doubtful; see the notes after them.", "structure": {"origin_choice": 2, "cell": {"a": 10.084}, "sites": [["Yb", "16c", 0, 0, 0], ["Ru", "16d", 0.5, 0.5, 0.5], ["O", "8a", 0.125, 0.125, 0.125], ["O", "48f", 0.4139, 0.125, 0.125]], "relaxed_in": "r²SCAN", "starting_structure": "a calculated one from the Materials Project"}, "values": {"log_moment_slope_with_log_volume": 0.16, "hydrostatic_bulk_modulus_GPa": 198}, "ground_state": {"method": "r²SCAN", "program": "dft", "energy_above_hull_meV_per_atom": 0, "magnetic_order": "antiferromagnetic", "kind_of_order_is_decided_in_this_method": false}, "notes_on_the_results": {"notes": ["With 2% less and more volume (steps of 0.02 in ln V), and the shape and atoms relaxed, in the same magnetic order, the pressure changes by +4.14 and −3.77 GPa, which is a bulk modulus of 198 GPa.", "The integral of the spin density's size, which is 0.50 μB per atom, changes by −0.32% when squeezed and by +0.31% when stretched, so d ln m/d ln V is 0.16.", "Its elastic constants didn't settle whether the structure is mechanically stable, and these results are for it with its symmetry kept.", "The remaining notes are on the crystal's structure and ground state.", "The magnetic order is undecided, since the lowest states are too close to rank with confidence.", "The magnetic order is in doubt, since the runs that ranked the orders may have filled the orbitals differently.", "In its magnetic order, a distortion shifts atoms by up to 0.02 Å, which is averaged out in the structure that is given.", "With an open 4f shell on Yb, the crystal may really have a gap: in our tests r²SCAN left none in NaYbS₂, to which HSE06 gave 2.2 eV."]}, "run_times": {"this_property": ["r²SCAN relaxation in a fixed cell, with its SCF unconverged, 5 runs (22 atoms, 7×7×7 k-mesh, spin-polarised): 3.1 to 4.6 min each on 16 vCPUs (AMD EPYC), summing to 19 min.", "r²SCAN relaxation in a fixed cell, 5 runs (22 atoms, 7×7×7 k-mesh, spin-polarised): from 7.8 min (1 step) to 15 min (3 steps) on 32 vCPUs (AMD EPYC), summing to 59 min.", "Together these used 36 vCPU-hours."]}}